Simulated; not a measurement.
{"formula": "CaY2O4", "space_group": "Fd-3m", "property": "electronic permittivity and Born charges", "method": {"name": "HSE06 perturbation theory, with the ions held, on the structure from r²SCAN", "program": "dft", "known_error": "In our tests of HSE06 on 19 crystals without moments, the electronic permittivity was typically 2% from the measured one, and at worst 35% too low."}, "notes": ["The indices and the reflectance, at normal incidence, hold well below the gap and above the vibrations, and the polarisability is by Clausius and Mossotti's relation.", "Tensors have x along a and y in the plane of a and b, and a Born tensor is that of the atom at its site's listed position, with a row for each direction of the field.", "The structure's stability wasn't tested in HSE06.", "The remaining notes are on the crystal's structure and ground state.", "The gap in r²SCAN is typically 20 to 30% too narrow, by our tests."], "values": {"electronic_permittivity": 3.28, "refractive_index": 1.81, "principal_refractive_indices": [1.81, 1.81, 1.81], "birefringence": 0.0, "reflectance_below_the_gap": 0.083, "electronic_polarisability_Å3_per_formula_unit": 11.4, "electronic_permittivity_tensor": [[3.28, 0, 0], [0, 3.28, 0], [0, 0, 3.28]], "born_charges_e": [{"site": "Ca", "mean": 2.41}, {"site": "Y", "mean": 3.5, "tensor": [[3.5, 0.53, 0.53], [0.53, 3.5, 0.53], [0.53, 0.53, 3.5]]}, {"site": "O", "mean": -2.35, "tensor": [[-2.35, 0.02, 0.02], [0.02, -2.35, 0.02], [0.02, 0.02, -2.35]]}]}, "structure": {"origin_choice": 2, "cell": {"a": 9.6}, "sites": [["Ca", "8a", 0.125, 0.125, 0.125], ["Y", "16d", 0.5, 0.5, 0.5], ["O", "32e", 0.263, 0.263, 0.263]], "relaxed_in": "r²SCAN", "starting_structure": "a calculated one from the Materials Project"}, "ground_state": {"method": "r²SCAN", "program": "dft", "energy_above_hull_meV_per_atom": 57, "magnetic_order": "none"}, "run_times": {"this_property": ["HSE06 single point (14 atoms, 16 k-points): 9 s on 16 vCPUs (AMD EPYC).", "HSE06 DFPT permittivity and Born charges with their ground state (14 atoms, 16 k-points): 49 s on 16 vCPUs (AMD EPYC).", "Together these used 15 vCPU-minutes."]}}